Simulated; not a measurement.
{"formula": "K7SrBi2B15O30", "space_group": "R32", "property": "refractive index and optical absorption", "method": {"name": "r²SCAN with spin–orbit coupling, by independent particles, with the shift that would give HSE06's gap without the coupling, and without excitons, local fields or phonons", "program": "dft", "known_error": "In our tests it missed 15 measured gaps of compounds of Tl, Pb or Bi by 0.4 eV on average, mostly too low, and eight refractive indices were 4% too high."}, "notes": ["Each transition is smeared by 0.1 eV, which limits how well an onset is placed.", "The remaining notes are on the crystal's structure and ground state.", "With spin–orbit coupling a gap in r²SCAN is usually too narrow, so it needn't be nearer the real one than the gap without."], "caution": "The crystal's structure or ground state is in some doubt; see the notes after the results.", "structure": {"cell": {"a": 13.381, "c": 15.277}, "sites": [["K", "3a", 0, 0, 0], ["K", "9d", 0.5103, 0, 0], ["K", "9e", 0.5272, 0, 0.5], ["Sr", "3b", 0, 0, 0.5], ["Bi", "6c", 0, 0, 0.2659], ["B", "9d", 0.2496, 0, 0], ["B", "18f", 0.0831, 0.5229, 0.2828], ["B", "18f", 0.0966, 0.5332, 0.8008], ["O", "18f", 0.0104, 0.1897, 0.0776], ["O", "18f", 0.0199, 0.5202, 0.2092], ["O", "18f", 0.0316, 0.4359, 0.344], ["O", "18f", 0.0553, 0.9129, 0.6243], ["O", "18f", 0.0575, 0.8797, 0.1973]], "relaxed_in": "r²SCAN", "starting_structure": "a measured one from the Crystallography Open Database"}, "values": {"refractive_index_at_long_wavelengths": 1.6, "electronic_permittivity": 2.57, "refractive_index_at_589_nm": 1.63, "birefringence_at_long_wavelengths": 0.004, "birefringence_at_589_nm": 0.004, "abbe_number": 38, "onset_of_direct_absorption_at_1_per_μm_eV": 4.57, "onset_above_band_gap_eV": 0.03, "onset_of_direct_absorption_at_10_per_μm_eV": 4.75, "direct_absorption_at_589_nm_per_μm": 0, "efficiency_of_an_ideal_solar_cell_0.5_μm_thick_by_direct_absorption_percent": 0.0}, "ground_state": {"method": "r²SCAN", "program": "dft", "energy_above_hull_meV_per_atom": 11, "magnetic_order": "none"}, "notes_on_the_results": {"notes": ["Every transition is moved up by 0.92 eV, which without the coupling would make the least direct gap 5.28 eV, as in HSE06. The coupling narrows r²SCAN's least direct gap by 0.71 eV, to 3.66 eV, which the shift makes 4.57 eV. It narrows r²SCAN's band gap by 0.24 eV, and the same change turns the 4.79 eV in HSE06 into 4.54 eV.", "Up to 12 eV, the mean ε₂, smoothed by 0.1 eV, has 5 peaks, of which the lowest in energy and the most prominent are 1.3 at 4.9 eV, 1.4 at 6.8 eV, 1.9 at 8.9 eV and 2.0 at 11.0 eV.", "Without the coupling, by the same functional and shift, absorption would reach 1 per μm at 5.30 eV, which is 0.51 eV above its band gap of 4.79 eV; the index at 589 nm would be 1.61; the Abbe number would be 45.9; a film's efficiency would be 0.0%.", "The remaining notes are on the crystal's structure and ground state.", "The ground state's band edges weren't searched for again with spin–orbit coupling, so its gap with that may be too wide.", "Without spin–orbit coupling, a wide gap in r²SCAN of an oxide of Bi is typically within about 10% of the measured edge of absorption."]}, "run_times": {"this_property": ["HSE06 single point (55 atoms, 2×2×2 k-mesh): 25 s on 16 vCPUs (AMD EPYC).", "r²SCAN+SOC single point with band energies (55 atoms, 3×3×3 k-mesh, with a search for the band edges over many further k-points): 49 s on 16 vCPUs (AMD EPYC).", "r²SCAN+SOC single point with independent-particle optics (55 atoms, 3×3×3 k-mesh, 9×9×9 k-mesh for the optics, 672 bands): 31 min on 16 vCPUs (AMD EPYC).", "r²SCAN single point with independent-particle optics, 2 runs (55 atoms, 3×3×3 k-mesh, 336 bands): 58 s (k·p interpolation between the k-points) and 4.0 min (9×9×9 k-mesh for the optics) on 16 vCPUs (AMD EPYC).", "Together these used 9.8 vCPU-hours."]}}